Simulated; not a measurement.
{"formula": "MnPt8", "space_group": "I4/mmm", "property": "surface energy and work function", "of": {"face": "(1 1 0)", "termination": "3 Pt, with MnPt2 at 1.94 Å beneath it as cut"}, "method": {"name": "r²SCAN on a slab", "program": "dft", "known_error": "In our r²SCAN tests on four faces of Fe and Ni, work functions were 0.25 to 1.0 eV too low, and Fe's mean surface energy matched measurement; other magnets' are untested."}, "notes": ["The slab was started in the crystal's magnetic order, and no other was tried at the face.", "The surface stress is rough: in our test on one face of a metal, it went from 0.8 to 1.9 N/m with the mesh and the thickness.", "The moments are sizes, for each element's outermost atoms, however deep those lie. Each is within a sphere whose radius is about 0.4 of its atom's shortest bond, so a change in that bond at the face changes the value by that alone.", "The cut breaks 51.9 Pt–Pt (2.80 to 2.84 Å) bonds per nm², for the two new faces together.", "The slab is bare and stoichiometric. A learned potential (PET-OMat) chose its cut and starting positions, from which r²SCAN relaxed it. A reconstruction may have been missed, and no other thickness was tried.", "The values leave out spin–orbit coupling.", "The remaining notes are on the crystal's structure and ground state.", "r²SCAN can give a metal moments that are too large, or that the real one lacks, and can choose the wrong order."], "structure": {"cell": {"a": 8.333, "c": 3.925}, "sites": [["Mn", "2a", 0, 0, 0], ["Pt", "8h", 0.3365, 0.3365, 0], ["Pt", "8i", 0.3299, 0, 0]], "relaxed_in": "r²SCAN", "starting_structure": "a calculated one, made by putting other elements into a structure from the Materials Project or the Crystallography Open Database and relaxing it with the learned potential PET-OMat", "slab": {"atoms": 18, "thickness_A": 11.8, "surface_cell": {"a": 3.92, "b": 6.21, "gamma": 71.6}}}, "values": {"surface_energy_J_per_m2": 1.98, "work_function_eV": 5.55, "tensile_surface_stress_averaged_over_directions_N_per_m": 2.8, "outer_atoms_move_out_from_slab_middle_A": {"Pt": -0.06}, "moment_within_spheres_of_topmost_atoms_μB": {"Mn": 4.02}, "their_moment_within_spheres_in_the_crystal_μB": {"Mn": 4.06}}, "ground_state": {"method": "r²SCAN", "program": "dft", "energy_above_hull_meV_per_atom": 0, "magnetic_order": "ferromagnetic"}, "run_times": {"this_property": ["The learned potential PET-OMat, first guess at the structure, which DFT may not use (9 atoms): 9 s on 4 vCPUs (AMD EPYC).", "The learned potential PET-OMat, screening and relaxations of candidate slabs, 3 runs (at most 96 atoms): from 30 s (1 face) to 2.9 min (12 faces) on 16 vCPUs, summing to 4.8 min.", "r²SCAN relaxation in a fixed cell (45 atoms, 25 k-points, spin-polarised, cell with vacuum, 4 steps): 4.6 min on 16 vCPUs (Intel Xeon).", "r²SCAN single point (45 atoms, 49 k-points, spin-polarised, cell with vacuum): 2.4 min on 16 vCPUs (AMD EPYC).", "r²SCAN single point, 2 runs (9 atoms, spin-polarised): 3.3 min (1,421 k-points) and 7.0 min (2,156 k-points) on 4 vCPUs (Intel Xeon Platinum 8259CL).", "r²SCAN relaxation in a fixed cell, 3 runs (spin-polarised, cell with vacuum): from 45 s (18 atoms, 60 k-points, 4 steps) to 7.3 min (54 atoms, 25 k-points, 6 steps) on 16 vCPUs (AMD EPYC), summing to 9.6 min.", "r²SCAN single point, 5 runs (spin-polarised): from 62 s (18 atoms, 196 k-points, cell with vacuum) to 4.5 min (54 atoms, 49 k-points, cell with vacuum) on 16 vCPUs (AMD EPYC), summing to 11 min.", "Together these used 9.4 vCPU-hours.", "These runs were for 4 cuts of its faces together."]}}